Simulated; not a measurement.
{"formula": "Y2CuGa2", "space_group": "C2/m", "property": "electric field gradients and quadrupole couplings", "method": {"name": "r²SCAN", "program": "dft", "known_error": "In our tests on 74 crystals, 83 quadrupole couplings of various elements lay typically 10% from the measured ones, and within 25% four times in five, though small ones can be far off."}, "notes": ["The gradients are for atoms at rest. Vzz is the tensor's principal value of largest size. A coupling is the size of eQVzz/h, for the isotope's tabulated quadrupole moment Q (Stone, IAEA, INDC(NDS)-0833, 2021). A site's number counts its element's sites in the structure's order."], "caution": "Some of these results are doubtful; see the notes after them.", "values": {"sites": {"Y1": {"Vzz_1e21_V_per_m2": 3.6, "asymmetry": 0.09}, "Y2": {"Vzz_1e21_V_per_m2": 3.21, "asymmetry": 0.58}, "Cu": {"Vzz_1e21_V_per_m2": 3.64, "asymmetry": 0.22, "Vzz_axis": "at 89° to its shortest bond (to Ga)", "isotope": "63Cu", "quadrupole_coupling_size_MHz": 19.4, "highest_NQR_line_MHz": 9.77}, "Ga1": {"Vzz_1e21_V_per_m2": 5.86, "asymmetry": 0.61, "isotope": "69Ga", "quadrupole_coupling_size_MHz": 24.2, "highest_NQR_line_MHz": 12.8}, "Ga2": {"Vzz_1e21_V_per_m2": 3.59, "asymmetry": 0.08, "isotope": "69Ga", "quadrupole_coupling_size_MHz": 14.8, "highest_NQR_line_MHz": 7.42}}}, "structure": {"cell": {"a": 10.462, "b": 4.309, "c": 10.502, "beta": 118.26}, "sites": [["Y", "4i", 0.0213, 0, 0.3356], ["Y", "4i", 0.188, 0, 0.1084], ["Cu", "4i", 0.2721, 0, 0.6549], ["Ga", "4i", 0.3562, 0, 0.4357], ["Ga", "4i", 0.4818, 0, 0.1156]], "relaxed_in": "r²SCAN", "starting_structure": "a calculated one from the Alexandria database"}, "ground_state": {"method": "r²SCAN", "program": "dft", "energy_above_hull_meV_per_atom": 16, "magnetic_order": "none"}, "notes_on_the_results": {"notes": ["By Löwdin's projections, Cu's d orbitals hold 9.67 electrons, and dxy + dx²−y² − (dxz + dyz)/2 − dz² is −0.02, with z along the axis of Vzz. These counts move charge from anions to cations, so they compare only between sites with like neighbours, and to about 0.03 electron. A positive imbalance makes Vzz more positive, but uneven p orbitals, which aren't counted, often outweigh it.", "At Y1, Y2, Ga1 and Ga2, a coarser mesh of k-points may change the gradient by up to a quarter, or by 0.04 × 10²¹ V/m² where it is small."]}, "run_times": {"this_property": ["r²SCAN single point with electric field gradients, 2 runs (10 atoms): 28 s (960 k-points) and 49 s (2,304 k-points) on 16 vCPUs (AMD EPYC).", "r²SCAN single point (10 atoms, 480 k-points): 19 s on 16 vCPUs (AMD EPYC).", "Together these used 26 vCPU-minutes."]}}